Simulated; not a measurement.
{"formula": "Cu3Sb", "space_group": "Fm-3m", "property": "Mössbauer parameters", "of": {"nucleus": "121Sb"}, "method": {"name": "r²SCAN", "program": "dft", "known_error": "In our tests its isomer shifts missed 16 measured ones by 0.5 mm/s on average, and its quadrupole couplings missed 83 measured ones of various elements, three of them Sb's, by 10% in the median."}, "notes": ["The parameters are for atoms at rest. Velocities are for the γ ray of 37.13 keV.", "The isomer shift is against InSb, from the density at the nucleus by a straight line that is fitted to the measured shifts of 16 sites. In our tests that line put InSb itself at +0.47 mm/s, and not at zero. How well it ranks similar crystals hasn't been tested.", "The values leave out spin–orbit coupling.", "The remaining notes are on the crystal's structure and ground state.", "A real form can lie above another if it is made at high pressure or temperature. DFT can also misrank two forms, as r²SCAN puts rutile above anatase, and hcp Co above bcc."], "caution": "The crystal's structure or ground state is in some doubt; see the notes after the results.", "structure": {"cell": {"a": 6.169}, "sites": [["Cu", "4a", 0, 0, 0], ["Cu", "8c", 0.25, 0.25, 0.25], ["Sb", "4b", 0.5, 0.5, 0.5]], "relaxed_in": "r²SCAN", "starting_structure": "a calculated one from the Materials Project"}, "values": {"sites": {"Sb": {"isomer_shift_mm_per_s": 0.65, "quadrupole_coupling_mm_per_s": 0}}}, "ground_state": {"method": "r²SCAN", "program": "dft", "energy_above_hull_meV_per_atom": 210, "magnetic_order": "none"}, "notes_on_the_results": {"notes": ["By Löwdin's projections, Sb's valence shell holds 1.71 s and 4.14 p electrons. These counts move charge from anions to cations, so they compare only between sites with like neighbours, and to about 0.03 electron. In a few test crystals an s electron was worth about −19 mm/s of shift, and a p electron +1.", "The remaining notes are on the crystal's structure and ground state.", "Another structure of this formula, one built by analogy with a form of Cu₃As, in space group I-43d, lies 119 meV per atom below the crystal."]}, "run_times": {"this_property": ["r²SCAN single point with electric field gradients, 2 runs (4 atoms): 14 s (19×19×19 k-mesh) and 27 s (26×26×26 k-mesh) on 4 vCPUs (AMD EPYC).", "r²SCAN single point (4 atoms, 15×15×15 k-mesh): 9 s on 4 vCPUs (AMD EPYC).", "Together these used 3.3 vCPU-minutes."]}}